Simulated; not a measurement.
{"formula": "Ti3Nb2Rh", "space_group": "Cmmm", "property": "optical response and colour of a metal", "method": {"name": "r²SCAN", "program": "dft", "known_error": "In our tests on 21 metals, its reflectance near 633 nm missed the measured one by 4 percentage points in the median, but by 19 to 28 in copper, TiN and AuAl₂, and in an earlier test by 38 in VN."}, "notes": ["The spectrum is that of independent particles, without local fields or spin–orbit coupling. The free electrons' damping isn't calculated, but taken as 0.1 eV. The transitions between bands are smeared by 0.1 eV, and their lifetimes, which would smooth peaks and dips, are left out.", "A reflectance is a flat surface's at normal incidence, and the colour is that of its mirror reflection in daylight. They and ε are means over polarisations. The film is free-standing and has that mean ε, and the sunlight is AM1.5G. The sphere is far smaller than the wavelength, and a value for a range is a mean over photon energy.", "The lowest plasmon is taken as the first energy at which ε₁ rises through zero with an ε₂ under 2, or under 5 if that zero is sharp. The strongest peak of energy loss can lie far higher. Over 8 eV ε₁ often grazes zero, so the plasmon can be many eV wide, and another zero could have counted. Its energy hasn't been tested against measurement."], "structure": {"cell": {"a": 4.422, "b": 13.387, "c": 6.625}, "sites": [["Ti", "4k", 0, 0, 0.268], ["Ti", "8n", 0, 0.33, 0.2663], ["Nb", "2b", 0.5, 0, 0], ["Nb", "2c", 0.5, 0, 0.5], ["Nb", "4i", 0, 0.1663, 0], ["Rh", "4j", 0, 0.1688, 0.5]], "relaxed_in": "r²SCAN", "starting_structure": "a calculated one from the Alexandria database"}, "values": {"unscreened_plasma_energy_of_free_electrons_eV": 4.05, "least_unscreened_plasma_energy_over_polarisations_eV": 3.83, "polarisation_of_plasmon_and_onset": "none, as they are those of the mean ε", "lowest_plasmon_eV": 10.32, "interband_onset_eV": null, "reflectance_percent": {"450 nm": 56, "550 nm": 61, "633 nm": 62, "650 nm": 62}, "permittivity_at_633_nm": {"ε1": -4.2, "ε2": 28}, "interband_ε2": {"0.5 eV": 129, "0.75 eV": 64, "1 eV": 49, "1.25 eV": 41, "1.5 eV": 29, "2 eV": 27, "3 eV": 18, "5 eV": 9.9}, "plasmonic_quality_−ε1/ε2_at_633_nm": 0.15, "colour_CIELAB": {"L*": 82, "a*": -1, "b*": 4, "C*": 4}, "sunlight_absorbed_by_an_opaque_piece_percent": 34, "daylight_through_a_10_nm_film_percent": 16, "width_of_hyperbolic_range_eV": 0.0, "absorption_of_a_small_sphere_in_water_um2_per_um3": {"400 to 700 nm": 12, "700 to 1350 nm": 3.9}, "mean_interband_ε2_from_800_to_2500_nm": 56}, "ground_state": {"method": "r²SCAN", "program": "dft", "energy_above_hull_meV_per_atom": 57, "magnetic_order": "none"}, "notes_on_the_results": {"notes": ["The free electrons' plasma energy is 4.05 eV (4.2 along a, 4.1 along b and 3.8 along c). With the transitions between bands, the lowest plasmon lies at 10.32 eV, where the mean ε₁ rises through zero and ε₂, with the free electrons' part, is 1.2.", "The mean ε₂ of the transitions between bands is already over 1 at 0.3 eV, the lowest energy that is looked at, so no onset is given. A clear window, in which it stays under 1 just above the plasmon, is looked for only where the plasmon lies under 5 eV.", "At 633 nm, by axis, ε is −7.3 + 27i along a, −6.5 + 24i along b and 1.2 + 32i along c. Depending on the polarisation, it reflects 64% along a, 62% along b and 60% along c, a contrast of 3 points by the unrounded values.", "The absorption of a small sphere of it in water has no strong, clear peak between 0.5 and 5 eV, but rises to 45 μm² per μm³ by 5 eV. The sphere's plasmon needs ε₁ near −3.5 and a small ε₂.", "From 1.58 eV to 2.00 eV, ε₁ is negative for one polarisation and positive for another. But to count as hyperbolic it has to be larger in size than ε₂ in both, and no such range is 0.05 eV wide. Within that stretch it comes nearest at 1.84 eV, where ε is −6.6 + 30i along a, −7.8 + 25i along b and 1.9 + 31i along c."]}, "run_times": {"this_property": ["r²SCAN single point with independent-particle optics (12 atoms, 320 k-points, 80-point k-mesh for the optics, 200 bands, k·p interpolation between the k-points): 2.1 min on 4 vCPUs (AMD EPYC)."]}}